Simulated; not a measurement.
{"property": "hyperfine couplings of a paramagnetic defect, as ESR and ENDOR would see them", "host": "rock-salt MgO", "formula": "MgO", "defect": "C on a site of O", "symbol": "C_O", "charge": 2, "spin_S": "1", "method": "Every coupling is calculated by DFT, and not measured, in the plane-wave PAW program VASP 6.6.1 (a patched build), with the tensors as in Szász, Hornos, Marsman and Gali (Phys. Rev. B 88, 075202). Each is under its method's name: the screened hybrid HSE06; DD-PBE0, an unscreened hybrid with a share of 1/ε∞ = 0.333 of exact exchange (with ε∞ from r²SCAN in our DFT code); the meta-GGA r²SCAN; or the GGA PBEsol. With less exact exchange a trapped carrier tends to spread further. The cell has 160 sites, on r²SCAN's lattice from our DFT code, with the Γ point alone, a cutoff of 405 eV and the PAW files C, Mg_pv and O. The starting structure and the spin came from an earlier search over sites, shapes and spins, in r²SCAN and HSE06 in our DFT code. HSE06 relaxed it at that spin, aiming at forces under 0.05 eV/Å. Each method was then made self-consistent at that one structure and spin, from HSE06's orbitals. The contact term includes VASP's perturbative term for the core's polarisation at C and O, which VASP finds with a GGA's potential in every method. It leaves out the frozen core's polarisation at Mg. The calculation is scalar-relativistic, with no spin–orbit coupling, and so has no g shift and no orbital term. It has no vibrations either. Nuclear spins, moments and abundances are from EasySpin's table, after Stone (IAEA INDC(NDS)-0658 and 0650).", "lab_check": "For nuclei other than transition-metal guests' own, the method passed its check against 73 measured couplings of 45 centres: HSE06's median error in a coupling's size was 7%, with 65 within 30%. DD-PBE0's was 7%, r²SCAN's 10% and PBEsol's 19%. HSE06's median error in 16 measured quadrupole couplings' sizes was 8%, and 58 of 71 centres had the point group of their source's model. Signs weren't checked, and many of the measured values were read from abstracts or from others' tables. Another 8 measured centres have no finished calculation.", "known_error": "In tests in HSE06 on a few centres, the largest coupling of the atom with the most spin changed by up to 7% in a cell twice as large (5 centres, in SiC, AlN, Si₃N₄ and HfO₂), by up to 3% with a higher cutoff and finer grids (9 centres), and by under 1% when relaxed further (10). In the first two of those tests, weaker couplings changed by up to 11% and 6%. All of those were at the Γ point. For five more centres in smaller cells of InGaZnO₄, In₂O₃ and ZnO, three of them at a mean-value point, the higher cutoff and finer grids changed none by over 4%. In narrower gaps the spin reaches further, and the errors are larger: for Se⁺ in Si, in PBEsol, 512 sites on a mesh changed the nearest Si's coupling by about 20%, and a weaker one by over a factor of two. Each PAW file was tested on a few small radicals or free ions, against all-electron X2C in PySCF in the same functional, with the coupling's operator by our own code. Each isotope below has VASP's error in a for the worst test with s-like spin, and for the worst with pure p or d spin, whose a comes from polarisation alone, where there was such a test. Those errors are percentages of the all-electron HSE06 value, and a positive one lies on the side away from zero. With p or d spin, much of r²SCAN's and PBEsol's difference from HSE06 in a is this error in the core's treatment, so b and the atoms' spins compare the functionals more fairly. The field gradients weren't tested in that way. Quadrupole couplings of B, Zn, Ga, Ge and In may be somewhat off. Searching 47 defects again, with three times the random moves, found a state that was over 0.1 eV lower at 5 of their 154 stable charges (3%), all in oxides.", "definitions": "Couplings are for H = S·A·I, with the state's whole spin S, and include the sign of the isotope's magnetic moment. The isotropic part a is the contact term. The axial part b is half of the dipolar principal value of largest size, so an axial tensor has a + 2b along its axis and a − b across it. At g = 2, 28.0 MHz splits a line by 1 mT. Vzz is the electric field gradient's principal value of largest size, and η is |Vxx − Vyy|/|Vzz|. In the methods other than HSE06, b and Vzz are from the principal values whose axes lie nearest to HSE06's. An atom's spin is the net spin, in electrons, of all the space that is nearer to it than to any other atom, so a vacancy's is shared among its neighbours. The parts by angular momentum are those within its PAW sphere, which misses much of a diffuse orbital and can take in some of a neighbour's. Places are in Å from the defect's middle. They and the axes are in the Cartesian frame of the primitive cell below. A small v is a vacancy.", "notes": ["In the search this charge was never the lowest, at any Fermi level in the gap, so it would be seen only out of equilibrium, as after light or irradiation."], "structure_in_HSE06": {"in_words": "One C lies 0.59 Å from a 6-fold site of O, with 1 O at 1.39 Å and 4 Mg at 2.10 to 2.30 Å. Of the host's other atoms, these have drawn apart: Mg–O from 2.10 to 3.07 Å and Mg–O from 2.10 to 3.07 Å.", "atoms_as_element_x_y_z_spin": ["C 0.00 0.00 0.00 1.33", "O 0.00 0.98 -0.98 0.26", "Mg 0.01 -0.70 -1.98 0.04", "Mg 0.00 1.98 0.70 0.04", "Mg -2.21 -0.42 0.41 0.05", "Mg 2.22 -0.42 0.41 0.05", "Mg 0.00 -0.39 2.62 0.01", "Mg 0.00 -2.62 0.39 0.01", "O -2.13 -0.46 -1.72 0.03", "O -2.13 1.72 0.46 0.03", "O 2.13 1.72 0.46 0.03", "O 2.13 -0.46 -1.72 0.03"]}, "spin_on_all_atoms_by_element": {"HSE06": {"C": 1.33, "Mg": 0.23, "O": 0.45}, "DD-PBE0": {"C": 1.35, "Mg": 0.22, "O": 0.43}, "r²SCAN": {"C": 1.32, "Mg": 0.21, "O": 0.46}, "PBEsol": {"C": 1.24, "Mg": 0.24, "O": 0.51}}, "isotopes": {"¹³C": {"I": "1/2", "γ/2π_MHz/T": 10.708, "natural_abundance_percent": 1.07, "tests_on_radicals": {"with s-like spin": {"all_electron_a_in_HSE06_MHz": 288, "VASP's_error_percent": {"HSE06": 1, "r²SCAN": 9, "PBEsol": 5}}, "with pure p spin": {"all_electron_a_in_HSE06_MHz": 83.2, "VASP's_error_percent": {"HSE06": 5, "r²SCAN": 40, "PBEsol": 19}}, "VASP's_error_in_b_in_HSE06_percent": 3}}, "¹⁷O": {"I": "5/2", "γ/2π_MHz/T": -5.774, "Q_barn": -0.0256, "natural_abundance_percent": 0.038, "tests_on_radicals": {"with s-like spin": {"all_electron_a_in_HSE06_MHz": -275, "VASP's_error_percent": {"HSE06": 3, "r²SCAN": 15, "PBEsol": 6}}, "with pure p spin": {"all_electron_a_in_HSE06_MHz": -58.8, "VASP's_error_percent": {"HSE06": 5, "r²SCAN": 69, "PBEsol": 19}}, "VASP's_error_in_b_in_HSE06_percent": 2}}, "²⁵Mg": {"I": "5/2", "γ/2π_MHz/T": -2.608, "Q_barn": 0.199, "natural_abundance_percent": 10.0, "tests_on_radicals": {"with s-like spin": {"all_electron_a_in_HSE06_MHz": -177, "VASP's_error_percent": {"HSE06": 0, "r²SCAN": -6, "PBEsol": 0}}, "VASP's_error_in_b_in_HSE06_percent": 1}}}, "about_the_shells": "No symmetry was imposed on the runs. The approximate point group has those of the crystal's operations that keep the nearby atoms within 0.07 Å (0.2 Å in a flexible network, if its bonds match), and the main spins and their couplings within 15%, in HSE06 or on a mesh if one was run. Spins and tensors are averaged over it, since the supercell and its k-point often have less symmetry than the defect. Where they split like nuclei by more than that, the group found is too low. A shell is the nuclei of one element that lie about as far from the defect's middle and whose principal values match within about 5% of the largest, by symmetry or by chance. Its values are their mean, and its place, neighbours and axis are those of one of them. Only the defect's own atoms, those with the most spin and the most strongly coupled are given, and none that lies nearly as close to the defect's image in the next cell. The values are for one frozen structure, whose spin can be gathered on fewer atoms than ESR finds. A real centre that hops or tunnels between like distortions shows their average, and one on another of the host's sites may differ.", "approximate_point_group": "C2v", "shells": [{"nucleus": "¹³C", "count": 1, "role": "the defect's own and the one with the most spin in HSE06", "place_Å": "0.00 0.00 0.00", "neighbours": "1 O at 1.39 Å and 4 Mg at 2.10 to 2.30 Å", "spin_on_each_atom": {"HSE06": 1.326, "DD-PBE0": 1.348, "r²SCAN": 1.322, "PBEsol": 1.243}, "spin_in_its_sphere_in_HSE06": {"s": 0.039, "p": 0.723}, "isotropic_a_MHz": {"HSE06": 50.2, "DD-PBE0": 57.0, "r²SCAN": 105, "PBEsol": 39.2}, "core's_part_of_a_in_HSE06_MHz": -79.2, "axial_b_MHz": {"HSE06": -36.3, "DD-PBE0": -36.8, "r²SCAN": -37.9, "PBEsol": -33.0}, "principal_values_in_HSE06_MHz": [87.7, 85.4, -22.4], "axis_of_b_in_HSE06": "0.00 -0.71 0.71"}, {"nucleus": "¹⁷O", "count": 1, "place_Å": "0.00 0.98 -0.98", "from_the_nearest_atom_with_the_most_spin_Å": 1.39, "neighbours": "1 C at 1.39 Å and 4 Mg at 1.96 to 2.38 Å", "spin_on_each_atom": {"HSE06": 0.256, "DD-PBE0": 0.25, "r²SCAN": 0.256, "PBEsol": 0.267}, "spin_in_its_sphere_in_HSE06": {"s": 0.004, "p": 0.186}, "isotropic_a_MHz": {"HSE06": -13.9, "DD-PBE0": -16.4, "r²SCAN": -24.2, "PBEsol": -4.37}, "core's_part_of_a_in_HSE06_MHz": 17.5, "axial_b_MHz": {"HSE06": 11.2, "DD-PBE0": 11.2, "r²SCAN": 10.6, "PBEsol": 11.2}, "principal_values_in_HSE06_MHz": [-25.8, -24.4, 8.51], "axis_of_b_in_HSE06": "0.00 -0.71 0.71", "quadrupole_coupling_eQVzz/h_MHz": {"HSE06": -8.02, "DD-PBE0": -8.18, "r²SCAN": -8.16, "PBEsol": -7.41}, "η_in_HSE06": 0.23}, {"nucleus": "¹⁷O", "count": 4, "place_Å": "2.13 -0.46 -1.72", "from_the_nearest_atom_with_the_most_spin_Å": 2.78, "neighbours": "6 Mg at 2.09 to 2.16 Å", "spin_on_each_atom": {"HSE06": 0.026, "DD-PBE0": 0.025, "r²SCAN": 0.028, "PBEsol": 0.032}, "spin_in_its_sphere_in_HSE06": {"s": 0.001, "p": 0.02}, "isotropic_a_MHz": {"HSE06": -2.66, "DD-PBE0": -2.83, "r²SCAN": -3.54, "PBEsol": -1.81}, "core's_part_of_a_in_HSE06_MHz": 1.72, "axial_b_MHz": {"HSE06": -2.36, "DD-PBE0": -2.28, "r²SCAN": -2.56, "PBEsol": -2.67}, "principal_values_in_HSE06_MHz": [-7.37, -0.35, -0.26], "axis_of_b_in_HSE06": "-0.54 -0.26 0.80", "quadrupole_coupling_eQVzz/h_MHz": {"HSE06": 0.96, "DD-PBE0": 0.96, "r²SCAN": 0.98, "PBEsol": 0.94}, "η_in_HSE06": 0.92}, {"nucleus": "¹⁷O", "count": 2, "place_Å": "0.00 -2.60 -1.71", "from_the_nearest_atom_with_the_most_spin_Å": 3.11, "neighbours": "6 Mg at 1.92 to 2.16 Å", "spin_on_each_atom": {"HSE06": 0.021, "DD-PBE0": 0.019, "r²SCAN": 0.022, "PBEsol": 0.025}, "spin_in_its_sphere_in_HSE06": {"s": 0.001, "p": 0.017}, "isotropic_a_MHz": {"HSE06": -3.49, "DD-PBE0": -3.63, "r²SCAN": -3.94, "PBEsol": -2.9}, "core's_part_of_a_in_HSE06_MHz": 1.4, "axial_b_MHz": {"HSE06": -1.94, "DD-PBE0": -1.87, "r²SCAN": -2.15, "PBEsol": -2.2}, "principal_values_in_HSE06_MHz": [-7.36, -1.56, -1.54], "axis_of_b_in_HSE06": "0.00 0.75 0.66", "quadrupole_coupling_eQVzz/h_MHz": {"HSE06": -0.57, "DD-PBE0": -0.57, "r²SCAN": -0.58, "PBEsol": -0.56}, "η_in_HSE06": 0.64}, {"nucleus": "²⁵Mg", "count": 2, "place_Å": "-2.21 -0.42 0.41", "from_the_nearest_atom_with_the_most_spin_Å": 2.29, "neighbours": "5 O at 2.01 to 2.14 Å and 1 C at 2.29 Å", "spin_on_each_atom": {"HSE06": 0.052, "DD-PBE0": 0.052, "r²SCAN": 0.05, "PBEsol": 0.052}, "spin_in_its_sphere_in_HSE06": {"s": 0.004, "p": 0.008, "d": 0.005}, "isotropic_a_MHz": {"HSE06": -5.13, "DD-PBE0": -5.09, "r²SCAN": -4.77, "PBEsol": -5.54}, "axial_b_MHz": {"HSE06": -1.03, "DD-PBE0": -1.04, "r²SCAN": -1.05, "PBEsol": -0.97}, "principal_values_in_HSE06_MHz": [-7.19, -4.1, -4.08], "axis_of_b_in_HSE06": "0.98 0.14 -0.14", "quadrupole_coupling_eQVzz/h_MHz": {"HSE06": 1.2, "DD-PBE0": 1.2, "r²SCAN": 1.13, "PBEsol": 1.22}, "η_in_HSE06": 0.58}, {"nucleus": "¹⁷O", "count": 4, "place_Å": "-2.07 -2.50 0.41", "from_the_nearest_atom_with_the_most_spin_Å": 3.27, "neighbours": "6 Mg at 2.08 to 2.14 Å", "spin_on_each_atom": {"HSE06": 0.009, "DD-PBE0": 0.009, "r²SCAN": 0.01, "PBEsol": 0.012}, "spin_in_its_sphere_in_HSE06": {"p": 0.008}, "isotropic_a_MHz": {"HSE06": -1.47, "DD-PBE0": -1.49, "r²SCAN": -1.56, "PBEsol": -1.33}, "core's_part_of_a_in_HSE06_MHz": 0.64, "axial_b_MHz": {"HSE06": -1.0, "DD-PBE0": -0.97, "r²SCAN": -1.05, "PBEsol": -1.13}, "principal_values_in_HSE06_MHz": [-3.48, -0.49, -0.44], "axis_of_b_in_HSE06": "0.66 0.75 -0.09", "quadrupole_coupling_eQVzz/h_MHz": {"HSE06": -0.47, "DD-PBE0": -0.47, "r²SCAN": -0.48, "PBEsol": -0.46}, "η_in_HSE06": 0.87}, {"nucleus": "²⁵Mg", "count": 2, "place_Å": "0.00 1.98 0.70", "from_the_nearest_atom_with_the_most_spin_Å": 2.1, "neighbours": "5 O at 1.90 to 2.16 Å and 1 C at 2.10 Å", "spin_on_each_atom": {"HSE06": 0.041, "DD-PBE0": 0.041, "r²SCAN": 0.038, "PBEsol": 0.042}, "spin_in_its_sphere_in_HSE06": {"s": -0.001, "p": 0.005, "d": 0.008}, "isotropic_a_MHz": {"HSE06": 1.0, "DD-PBE0": 1.07, "r²SCAN": 1.04, "PBEsol": 0.4}, "axial_b_MHz": {"HSE06": -0.81, "DD-PBE0": -0.82, "r²SCAN": -0.81, "PBEsol": -0.74}, "principal_values_in_HSE06_MHz": [1.94, 1.69, -0.63], "axis_of_b_in_HSE06": "0.00 0.99 -0.15", "quadrupole_coupling_eQVzz/h_MHz": {"HSE06": 9.28, "DD-PBE0": 9.19, "r²SCAN": 9.66, "PBEsol": 8.91}, "η_in_HSE06": 0.29}, {"nucleus": "²⁵Mg", "count": 2, "place_Å": "2.19 1.63 -1.63", "from_the_nearest_atom_with_the_most_spin_Å": 3.18, "neighbours": "6 O at 2.02 to 2.38 Å", "spin_on_each_atom": {"HSE06": 0.007, "DD-PBE0": 0.006, "r²SCAN": 0.007, "PBEsol": 0.009}, "spin_in_its_sphere_in_HSE06": {"s": 0.001, "p": 0.001}, "isotropic_a_MHz": {"HSE06": -0.78, "DD-PBE0": -0.72, "r²SCAN": -0.83, "PBEsol": -1.07}, "axial_b_MHz": {"HSE06": -0.2, "DD-PBE0": -0.2, "r²SCAN": -0.21, "PBEsol": -0.21}, "principal_values_in_HSE06_MHz": [-1.19, -0.6, -0.56], "axis_of_b_in_HSE06": "0.85 0.37 -0.37", "quadrupole_coupling_eQVzz/h_MHz": {"HSE06": 7.03, "DD-PBE0": 7.03, "r²SCAN": 6.84, "PBEsol": 6.58}, "η_in_HSE06": 0.19}], "zero_field_splitting": {"about": "It's for H = D(Sz² − S(S+1)/3) + E(Sx² − Sy²), and has only the electrons' magnetic dipole interaction, in one spin-polarised determinant. That leaves out spin–orbit coupling, which matters beside heavier atoms, or where two spins share one atom or a diatomic. It isn't corrected for spin contamination, which can change it by tens of per cent. A D or an E under about 150 MHz can be wholly the supercell's, and where E is near D/3, D's sign means little. Unless symmetry makes it zero, a small E beside a large D is rough, and is given only as a bound. It missed its check against 8 measured centres in diamond, SiC and h-BN: HSE06's median error in D's size was 42%, with 6 too large, and PBEsol's was 23%.", "D_MHz": {"HSE06": 22081, "DD-PBE0": 22902, "r²SCAN": 23380, "PBEsol": 18573}, "size_of_E_MHz": {"HSE06": "under 220", "DD-PBE0": "under 230", "r²SCAN": "under 210", "PBEsol": "under 180"}, "axis_in_HSE06": "0.00 -0.71 0.71"}, "agreement_between_methods": {"about": "Each is against HSE06. The overlap is 1 − Σ|s − s′|/Σ(|s| + |s′|) over all atoms, and is 1 where their spins are the same. The counts and the mean are over the shells above that have a principal value of 5 MHz or more in HSE06, and the mean is of the changes' sizes, in the principal value whose axis lies nearest to that of HSE06's largest.", "DD-PBE0": {"overlap_of_the_atoms'_spins": 0.99, "shells_with_the_same_sign_of_a": "5 of 5", "same_strongest_shell": true, "mean_change_in_the_largest_principal_value_percent": 4}, "r²SCAN": {"overlap_of_the_atoms'_spins": 0.99, "shells_with_the_same_sign_of_a": "5 of 5", "same_strongest_shell": true, "mean_change_in_the_largest_principal_value_percent": 27}, "PBEsol": {"overlap_of_the_atoms'_spins": 0.96, "shells_with_the_same_sign_of_a": "5 of 5", "same_strongest_shell": true, "mean_change_in_the_largest_principal_value_percent": 12}}, "host_crystal": {"space_group": "Fm-3m", "primitive_cell_Å": ["2.1019 -2.1019 0.0000", "-2.1019 0.0000 -2.1019", "2.1019 2.1019 0.0000"], "supercell_matrix": [[1, 4, 5], [-1, -2, 3], [3, -2, -1]], "nearest_image_Å": 12.6}, "run_times": ["a rough start in PBEsol or PBEsol+U, an HSE06 relaxation, and the couplings in HSE06 and then in the three other methods, in VASP (160 atoms): 7,050 s on 16 vCPUs (AMD EPYC)."]}